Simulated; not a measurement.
{"formula": "W3MoSe2S6", "space_group": "P-6m2", "property": "orbital make-up of the electronic states", "method": {"name": "r²SCAN+rVV10, with Löwdin's projections of the states", "program": "our DFT code", "known_error": "In our tests on 61 crystals, our DFT code and VASP agreed within 0.05 eV on a centre and 1 point on a share nine times in ten, but another choice of orbitals often changes a share by 10 to 60% of itself, and typically moves a centre by 0.1 eV, or by 0.3 for an early metal's d and 0.7 for a metal's p."}, "notes": ["Our DFT code projects the states on free atoms' orbitals, made orthogonal by Löwdin's method, and our own script averages over energy, so counts and shares are approximate.", "A shell's centre is the mean energy of the middle 80% of its filled states, over all its element's atoms, and its marks are the means around their 10% and 90% points. Its count includes its share of the bonds, so a formally empty shell has one too.", "Energies are from the valence-band top, and states are counted down to −17 eV. A shell may have gaps between its marks, so its centre is a mean and needn't be a level. Weight in a distant band can pull a mark far out, and the centre too.", "The shares of the highest filled and the lowest empty state are means over any states that are degenerate with them. Those within 0.3 eV can differ, since a flatter band nearby can outweigh that state.", "The rest of the states lies in shells that aren't named, such as most elements' outer s, or in no orbital, as between the atoms. Most metals' empty p shells aren't projected on, so their neighbours' counts and shares take in part of that weight.", "These states are calculated without spin–orbit coupling, which would split Se 4p and W 5d.", "The remaining notes are on the crystal's structure and ground state.", "With spin–orbit coupling a gap in r²SCAN+rVV10 is usually too narrow, so it needn't be nearer the real one than the gap without."], "caution": "The crystal's structure or ground state is in some doubt; see the notes after the results.", "structure": {"cell": {"a": 3.202, "c": 25.292}, "sites": [["W", "1a", 0, 0, 0], ["W", "2h", "1/3", "2/3", 0.2546], ["Mo", "1b", 0, 0, 0.5], ["Se", "2h", "1/3", "2/3", 0.0673], ["S", "2g", 0, 0, 0.1932], ["S", "2g", 0, 0, 0.3159], ["S", "2h", "1/3", "2/3", 0.4389]], "relaxed_in": "r²SCAN+rVV10", "starting_structure": "a calculated one from the Alexandria database"}, "values": {"filled_shells": {"W 5d": {"electrons_per_atom": 4.9, "centre_eV": -3.66, "lower_mark_eV": null, "upper_mark_eV": -1.0}, "Mo 4d": {"electrons_per_atom": 5.1, "centre_eV": -3.85, "lower_mark_eV": null, "upper_mark_eV": -1.4}, "Se 4p": {"electrons_per_atom": 4.2, "centre_eV": -3.55, "lower_mark_eV": -6.1, "upper_mark_eV": -1.1}, "S 3p": {"electrons_per_atom": 4.3, "centre_eV": -4.21, "lower_mark_eV": -6.6, "upper_mark_eV": -2.1}}, "shares_within_0.3_eV_of_the_valence_band_top_percent": {"W 5d": 65, "Se 4p": 16, "S 3p": 11, "Mo 4d": 3, "the rest": 6}, "shares_within_0.3_eV_of_the_conduction_band_bottom_percent": {"Mo 4d": 77, "S 3p": 15, "W 5d": 1, "the rest": 6}, "shares_of_the_highest_filled_state_percent": {"W 5d": 53, "S 3p": 23, "Mo 4d": 9, "Se 4p": 8, "the rest": 7}, "shares_of_the_lowest_empty_state_percent": {"Mo 4d": 81, "S 3p": 12, "the rest": 7}}, "ground_state": {"method": "r²SCAN+rVV10", "program": "our DFT code", "energy_above_hull_meV_per_atom": 26, "magnetic_order": "none"}, "notes_on_the_results": {"notes": ["Part of W 5d lies far down, among the s bands, which pull its lower mark down to −9.2 eV, so that isn't given as a value.", "Part of Mo 4d lies far down, among the s bands, which pull its lower mark down to −9.0 eV, so that isn't given as a value.", "The remaining notes are on the crystal's structure and ground state.", "The crystal's relaxation began in space group P3m1 with 12 atoms in the primitive cell, and ended within 0.03 Å of the higher symmetry of space group P-6m2.", "At its size, the gap in r²SCAN+rVV10 is typically 20 to 40% too narrow, by our tests, and can be under half the real one."]}, "run_times": {"this_property": ["Our DFT code, r²SCAN+rVV10 single point with density of states (12 atoms, 363 k-points, 1,200-point k-mesh for the density of states): 28 s on 16 vCPUs (AMD EPYC)."]}}